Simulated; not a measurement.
{"step": "Si2H6* → 2 SiH3*", "covered_by": "PF3*, 2 in the cell, or 1.7 a nm²", "face": "NiSi₂(111)", "about": "Part of a network of reactions for the thermal atomic layer deposition of NiSi2 on itself. The slab was cut from the crystal at rev-vdW-DF2's lattice (a = 5.437 Å), and is 10.9 Å thick, with its lowest 50% of atoms held and Si outermost. In rev-vdW-DF2 it had the lowest surface energy of 18 endings of 9 low-index faces that aren't polar, each in its smallest cell, at chemical potentials midway between those of the film's equilibria with its two neighbouring solids. In rev-vdW-DF2's tests of this slab with Cl, CO and an adatom, a finer k-mesh than the energies' moved an energy of adsorption by up to 0.02 eV (2.5%), a wider cell (where the site was the same) by 0.009 eV (1.1%), and more held layers by 0.01 eV (1.2%), where the percentages are of those energies' mean size.", "method": "Plane-wave PAW DFT in our DFT code. rev-vdW-DF2 made the structures and vibrations, from starts that learned potentials proposed, and r²SCAN+rVV10, optB88-vdW and RPBE are single points on those structures. optB88-vdW is close kin to rev-vdW-DF2, so their agreement shows little. RPBE has no dispersion, so it binds large fragments too weakly, to the slab and to each other. A star marks what is adsorbed. Energies are electronic, with no zero-point energy unless they say so. PET-MAD ran with D3 dispersion. The slab is Ni36Si72, with its lowest 54 atoms held, in a cell of 1.15 nm² by 30 Å, with a dipole correction. Its k-mesh is 2×2 shifted for structures and 3×3 shifted for energies, which are extrapolated from a Gaussian smearing of 0.2 eV. Each energy had a search for lower electronic states. rev-vdW-DF2's also tested for a magnet, and the other methods have spin only where it found one. In a bond or a structure the slab's atoms are marked (s) and the layer's (l), and z is from the slab's highest atom under the layer alone. Atoms count as bonded within 1.22 times the sum of their covalent radii plus 0.1 Å, and hollows of different stacking aren't told apart. Wavenumbers are with the slab held still, so by the reduced mass the stretch of a bond to one of its atoms is too low, by up to about half where that atom is much the lighter. The layer is held still too, so the stretch of a heavy atom's bond to one of its light atoms can be several times too low. The layer's copies are spectators, and whatever the equation names is added to them. Every structure has that same count, which stay whole on the slab but are arranged anew, and its energy is taken against the layer alone, as its own search arranged it, which needn't be the lowest way. What is added can squeeze the spectators into the rest of a small cell, which can cost more than on a wide face at this coverage. Only a metal atom that is added, bare or in a complex, may bond to spectators, and not if one of its ligands is their like. Any other bond to one counts as another species, and so as another step. Whether such a layer would form, or last at a process's temperature, isn't tested here. Each reactant and product is at its lowest found, in a cell of its own with the whole layer. But Si2H6* was sought by landing the free molecule, so a lower form may lie behind a barrier. A path may pass through such a form, and the values still count from the given one.", "the_layer_alone_in_rev-vdW-DF2": {"copies_by_their_bonds": {"P to 1 Si": 2}}, "search": "The learned potential PET-MAD began 18 scans and 40 guesses with the bonds half made, tried tops in 112 further arrangements of the spectators, and refined the lowest. DFT tried 3 of its lowest paths, and a lower one may exist. Moves between sites, of the spectators too, are taken to be faster than the step.", "known_errors": ["Against 15 barriers of small molecules on Ru, Rh, Ir and NiAl, derived from measurements (three are those of functionals that match molecular beams, one of them RPBE), the mean absolute error was 0.41 eV (46% of the mean size) in rev-vdW-DF2, 0.50 (55%) in r²SCAN+rVV10, 0.35 (39%) in optB88-vdW and 0.16 (18%) in RPBE. On average rev-vdW-DF2 put the 7 from the gas 0.56 eV (77%) too low, the 5 splittings on the surface 0.29 eV (31%) too low and the 3 recombinations 0.28 eV (22%) too high. In rev-vdW-DF2, 29 differences between them of over 0.2 eV (0.87 on average) were 58% off, and 86% had the right sign. So rev-vdW-DF2 missed our pass mark (0.2 eV and 25%, with differences under 50% off and 85% right in sign). RPBE met it. Trends between faces are barely tested. No measured case had a halogen, a precursor or a large ligand, or was on Mo or a silicide.", "That check is of clean faces. Among spectators only two values were checked, water's binding among O on Ru and CO's barrier to burning among O on Rh (with 0.44 of a layer, against the measured 0.5), and the mean absolute error was 0.18 eV (20% of the mean size) in rev-vdW-DF2, 0.33 (37%) in r²SCAN+rVV10, 0.18 (21%) in optB88-vdW and 0.27 (30%) in RPBE. These are too few for a pass.", "A lower arrangement may exist. A fragment that is no step's reactant has seldom had such a start.", "Of 161 random states and tops on covered faces, a search twice as long from another seed found one lower by over 0.1 eV for 29 (18%), by 1.12 eV at most, and only a higher one for 25. It found one for 1 of the 2 that had none.", "In 14 random cases with no spin in the narrower cells, VASP's r²SCAN+rVV10 gave the saddles' heights over their two ends within 0.008 eV of this program's on average (1.0% of their mean size), and 0.04 eV at worst."], "outcome": "On the lowest proposed path DFT couldn't converge this step's saddle, so the barrier is only an estimate, which may be too high or too low. The top is no stationary point: DFT relaxed it with its reacting coordinates held where PET-MAD's path was highest, and with springs on any other bond within the adsorbate that was about to part. ", "top_above_the_reactants_eV": {"clean": {"rev-vdW-DF2": 0.83, "r²SCAN+rVV10": 0.86, "optB88-vdW": 0.92, "RPBE": 1.07}}, "top_above_the_free_molecule_eV": {"clean": {"rev-vdW-DF2": 0.47, "r²SCAN+rVV10": 0.51, "optB88-vdW": 0.49, "RPBE": 1.27}}, "top_above_the_products_eV": {"clean": {"rev-vdW-DF2": 1.88, "r²SCAN+rVV10": 2.14, "optB88-vdW": 1.95, "RPBE": 1.97}}, "reaction_energy_eV": {"covered": {"rev-vdW-DF2": -1.14, "r²SCAN+rVV10": -1.31, "optB88-vdW": -1.13, "RPBE": -1.08, "range": "0.23 eV, 20% of their mean size (0.18 eV without RPBE)", "signs": "agree"}, "clean": {"rev-vdW-DF2": -1.05, "r²SCAN+rVV10": -1.28, "optB88-vdW": -1.03, "RPBE": -0.9}}, "in_rev-vdW-DF2": {"apart": {"Si2H6*": "it lies clear of the slab", "SiH3*": "Si to 1 Si"}, "at_the_top": {"bonds_to_the_slab_Å": {"Si1–Si(s)": [2.59], "Si5–Si(s)": [2.9]}, "own_bonds_Å": {"Si1–H2": 1.5, "Si1–H3": 1.5, "Si1–H4": 1.52, "Si1–Si5": 2.51, "Si5–H6": 1.5, "Si5–H7": 1.5, "Si5–H8": 1.5}, "bader_charge_e": 0.03, "bader_charges_e": {"Si1": 1.88, "H2": -0.63, "H3": -0.64, "H4": -0.61, "Si5": 1.94, "H6": -0.64, "H7": -0.64, "H8": -0.64}, "work_function_eV": {"the_layer_alone": 4.33, "with_it": 4.27}, "wavenumbers_cm-1": "139i 35 73 79 116 244 273 325 402 418 496 505 772 810 839 861 872 894 1908 2074 2082 2110 2114 2132", "to_the_nearest_spectators_Å": ["Si5–F(l) 3.96", "H4–P(l) 4.06"], "structure_Å": "Si1 0.00 0.00 2.26; H2 -0.56 -1.07 3.15; H3 0.69 1.09 3.02; H4 1.08 -0.69 1.45; Si5 -2.19 1.19 2.61; H6 -2.37 2.63 2.25; H7 -1.80 1.12 4.06; H8 -3.43 0.38 2.39; Si(s) -1.13 0.54 -0.01; F(l) -5.59 3.20 2.89; P(l) 4.47 -2.80 2.21"}}, "notes": ["In RPBE the reactant lies above the free molecule at this structure, so barriers and rates from that state mean little there."], "doubts": ["Some of these results are doubtful; see the notes after them."], "notes_on_the_results": {"doubts": ["In rev-vdW-DF2 2 of 4 starts of SiH3* didn't stay as they were. The lowest of those bonded to a spectator, or changed or pushed off one, 0.38 eV below the given state, which may be short-lived."]}, "run_times": ["a search for a fragment's layers with the learned potential PET-MAD (144 atoms): 3,262 s on 16 vCPUs (AMD EPYC).", "anneals by molecular dynamics, and relaxations with a learned potential, and not DFT (116 atoms): 118 s on one shared H100.", "relaxations with a learned potential, and not DFT (116 atoms): 2 s on one shared H100.", "rev-vdW-DF2 relaxation of a slab in our DFT code, 4 runs (116 atoms): 98 to 170 s each on 16 vCPUs (AMD EPYC).", "rev-vdW-DF2 single point on a slab in our DFT code, with a search for lower electronic states, 4 runs (116 to 124 atoms): 29 to 491 s each on 16 vCPUs (AMD EPYC, Intel Xeon).", "a search for a fragment's poses with the learned potential PET-MAD (116 atoms): 408 s on 16 vCPUs (AMD EPYC).", "a search for a step's saddles with the learned potential PET-MAD, 2 runs (116 to 124 atoms): 2,350 to 4,893 s each on 16 vCPUs (AMD EPYC, Intel Xeon).", "a search for a fragment's poses among spectators with the learned potential PET-MAD (124 atoms): 600 s on 16 vCPUs (Intel Xeon).", "rev-vdW-DF2 search for a saddle and its ends in our DFT code, with the learned potential PET-MAD choosing the steps (124 atoms): 2,604 s on 16 vCPUs (Intel Xeon).", "r²SCAN+rVV10 single point on a slab in our DFT code, with a search for lower electronic states, 2 runs (116 to 124 atoms): 179 to 671 s each on 16 vCPUs (AMD EPYC, Intel Xeon).", "optB88-vdW single point on a slab in our DFT code, with a search for lower electronic states, 2 runs (116 to 124 atoms): 109 to 133 s each on 16 vCPUs (Intel Xeon).", "RPBE single point on a slab in our DFT code, with a search for lower electronic states, 2 runs (116 to 124 atoms): 78 to 116 s each on 16 vCPUs (Intel Xeon).", "rev-vdW-DF2 force constants of an adsorbate by finite differences in our DFT code, 2 runs (124 atoms): 375 to 638 s each on 16 vCPUs (AMD EPYC, Intel Xeon)."]}